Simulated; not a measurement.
{"conductor": "RuAl (CsCl type)", "boundary": "Σ5 (210)[001] symmetric tilt boundary", "disorientation_deg": 36.9, "guest": "S in place of Ru", "series": ["The resistance that guests add to the Σ5 (210)[001] symmetric tilt boundary of RuAl (CsCl type)", "The resistance that S adds to conductors' grain boundaries"], "method": "Landauer transmission at zero bias between two semi-infinite perfect crystals, from plane-wave PAW DFT in our DFT code, in r²SCAN, PBEsol and LAK (the meta-GGA of Lebeda, Aschebrock and Kümmel), all on one structure. The junction's potential comes from a slab of 158 atoms, with about 15 Å or more of each crystal, k-points that span 38 Å or more, a Gaussian smearing of 0.1 eV and no search for lower electronic states. Each crystal's potential comes from a bulk run of its own. The plane waves fade out smoothly around 450 eV in r²SCAN, 360 eV in PBEsol and 570 eV in LAK. The conductance per area, G, is averaged over the electrons' energies at 300 K, with the atoms at rest, and is summed over 521 inequivalent k-points in r²SCAN, which the program refined. With G₁ and G₂ the perfect crystals' ballistic conductances, the specific resistance is 1/G − (1/G₁ + 1/G₂)/2, a formula that takes the arriving electrons' directions to be randomised. 1 fΩ m² is 10⁻¹⁵ Ω m². Those sizes and methods are of the cell with 2.51 guests per nm². The clean boundary has the same cutoffs, in its own repeat.", "structure_found_by": "The clean boundary is flat, ordered and at 0 K. 1,671 trials on interatomic potentials, ranked by the learned potential PET-MAD, proposed its forms, at the crystal's own composition. r²SCAN relaxed the best in a periodic bicrystal, whose boundaries are about 12 Å apart, and this is the lowest that ended soundly, or the simplest that ties with it. It was then set between two perfect crystals at r²SCAN's lattice, which were held at the offset of that bicrystal's grains, and r²SCAN relaxed the 24 Å between them again, in a slab with about 7 Å or more of each. At 0.84 guests per nm², a learned potential proposed the guest's sites, r²SCAN relaxed 5 of them, and the lowest sound one was taken. Each denser cell starts from that site in a smaller repeat, with no new search, so it needn't be the lowest form at its coverage, and whether it would form wasn't calculated. Every cell was relaxed as a bicrystal with guests at one of its two boundaries, whose grains could part and slide, and then between perfect crystals as the clean one was. The guests are an ordered array, and not a random one. The dilute guest had no moment over 0.1 μB, so no cell has spin.", "tests": "On 15 ordered grain boundaries in 11 conductors, 25 Å of each crystal in the slab changed the resistance by at most 0.5%. Relaxing a region about 10 Å thicker around each of those boundaries changed its resistance by at most 2%. As a second code, SIESTA with TBtrans repeated 200 of our smaller ordered boundaries in PBEsol, on the same structures and by the same formula. Of those, 95 had a guest, and 183 were drawn at random. It gave no result on 2 more. Our DFT code's whole resistance differed from SIESTA's by a median 1.3%, and by at most 20%. In seven null tests, in which the guest was the host's own atom in a shaken supercell, the resistance came within 1.5% of the clean boundary's, and our margin for a real change is twice that. Without the refined run, what the guests add in the main method moved by a median 0.2% of the clean boundary's resistance, and by at most 3%, in 51 cells of 19 cases. A null test at copper's coherent twin was then 3.6% off, so without that run the margin is 7% at a boundary that reflects under a tenth.", "lab_check": "We found no usable measurement of what a known amount of an impurity adds to a boundary's resistance. On elemental metals' clean boundaries this method missed its lab check, as in earlier studies, since real polycrystals resisted up to several times as much.", "the_dilute_site": {"about": "In r²SCAN, PBEsol and RPBE, on r²SCAN's structures, scaled to each method's lattice, at a fixed length and at 0 K. A negative energy favours the boundary over the guest's lowest such site in the bulk. In 20 tests, twice the area moved such an energy by about 0.04 eV on average (3 to 6% of the mean size), and by 0.2 eV at most. The lab check above isn't of these energies.", "sort": "in place of Ru", "distance_from_the_boundary's_plane_A": 1.08}, "by_coverage": [{"guests_per_nm2": 0.84, "guests'_spacing_along_their_rows_and_between_those_A": [8.9, 13.3], "doubts": ["Some of these results are doubtful; see the notes after them."], "results": {"r²SCAN": {"specific_resistance_fOhm_m2": 1.99, "conductance_per_fOhm_m2": 0.3648, "perfect_crystal's_ballistic_conductance_per_fOhm_m2": 1.34, "percent_of_channels_reflected": 72.7, "program's_estimate_of_the_k_sum's_error_in_the_conductance_percent": 0.7}, "PBEsol": {"specific_resistance_fOhm_m2": 1.87, "conductance_per_fOhm_m2": 0.3819, "perfect_crystal's_ballistic_conductance_per_fOhm_m2": 1.34, "percent_of_channels_reflected": 71.4, "program's_estimate_of_the_k_sum's_error_in_the_conductance_percent": 0.8}, "LAK": {"specific_resistance_fOhm_m2": 2.15, "conductance_per_fOhm_m2": 0.3444, "perfect_crystal's_ballistic_conductance_per_fOhm_m2": 1.33, "percent_of_channels_reflected": 74.1, "program's_estimate_of_the_k_sum's_error_in_the_conductance_percent": 0.8}}, "clean_boundary's_specific_resistance_fOhm_m2": {"r²SCAN": 1.81, "PBEsol": 1.7, "LAK": 1.95}, "added_resistance_fOhm_m2": {"r²SCAN": 0.19, "PBEsol": 0.17, "LAK": 0.2}, "added_as_percent_of_the_clean": {"r²SCAN": 10, "PBEsol": 10, "LAK": 10}, "agreement": "All 3 methods with a value have it raise the resistance, by 10%.", "in_r²SCAN": {"guest's_neighbours_within_1.25_times_its_shortest_bonds_A": {"Ru": [2.29, 2.29, 2.36, 2.36], "Al": [2.51, 2.78]}, "widening_over_the_clean_boundary_A": -0.04, "grains'_slide_from_the_start_A": 0.05, "largest_change_in_a_distance_under_3.5_A_from_the_start_A": 0.12, "guest's_Bader_charge_e": "left out, as the program doubted its basins"}, "notes_on_the_results": {"doubts": ["In r²SCAN and PBEsol and LAK this cell or the clean one lacks the second, refined self-consistent run, so their difference is less sure.", "In the transmission's longer slab r²SCAN leaves a force of 0.16 eV/Å on a relaxed atom."]}}, {"guests_per_nm2": 2.51, "guests'_spacing_along_their_rows_and_between_those_A": [3.0, 13.4], "doubts": ["Some of these results are doubtful; see the notes after them."], "results": {"r²SCAN": {"specific_resistance_fOhm_m2": 1.95, "conductance_per_fOhm_m2": 0.3711, "perfect_crystal's_ballistic_conductance_per_fOhm_m2": 1.34, "percent_of_channels_reflected": 72.2, "program's_estimate_of_the_k_sum's_error_in_the_conductance_percent": 0.8}, "PBEsol": {"specific_resistance_fOhm_m2": 1.84, "conductance_per_fOhm_m2": 0.387, "perfect_crystal's_ballistic_conductance_per_fOhm_m2": 1.34, "percent_of_channels_reflected": 71.1, "program's_estimate_of_the_k_sum's_error_in_the_conductance_percent": 0.8}, "LAK": {"specific_resistance_fOhm_m2": 2.1, "conductance_per_fOhm_m2": 0.3513, "perfect_crystal's_ballistic_conductance_per_fOhm_m2": 1.33, "percent_of_channels_reflected": 73.6, "program's_estimate_of_the_k_sum's_error_in_the_conductance_percent": 0.8}}, "clean_boundary's_specific_resistance_fOhm_m2": {"r²SCAN": 1.81, "PBEsol": 1.7, "LAK": 1.95}, "added_resistance_fOhm_m2": {"r²SCAN": 0.14, "PBEsol": 0.14, "LAK": 0.15}, "added_as_percent_of_the_clean": {"r²SCAN": 8, "PBEsol": 8, "LAK": 8}, "agreement": "All 3 methods with a value have it raise the resistance, by 8%.", "in_r²SCAN": {"guest's_neighbours_within_1.25_times_its_shortest_bonds_A": {"Ru": [2.3, 2.3, 2.4, 2.4], "Al": [2.4, 2.85]}, "widening_over_the_clean_boundary_A": -0.07, "grains'_slide_from_the_start_A": 0.28, "largest_change_in_a_distance_under_3.5_A_from_the_start_A": 0.21, "guest's_Bader_charge_e": "left out, as the program doubted its basins"}, "notes_on_the_results": {"doubts": ["In r²SCAN and PBEsol and LAK this cell or the clean one lacks the second, refined self-consistent run, so their difference is less sure.", "In the transmission's longer slab r²SCAN leaves a force of 0.16 eV/Å on a relaxed atom."]}}], "the_boundary": {"about": "In r²SCAN, for the clean boundary in the periodic bicrystal. A bond joins unlike atoms within 3.23 Å. An atom is disturbed if its neighbours lie, as a root mean square, over a tenth of the shortest bond from their places in either grain.", "lattice_constants_A": [2.983, 2.983, 2.983], "energy_J_m2": 1.198, "excess_volume_A3_per_A2": 0.22, "repeat's_area_A2": 39.8, "the_boundary's_plane_is": "no mirror or glide plane", "disturbed_atoms_per_nm2": 40.2, "net_bonds_missing_per_nm2": 15.1, "shortest_distances_A": {"bicrystal": {"Al–Al": 2.62, "Al–Ru": 2.42, "Ru–Ru": 2.56}, "bulk": {"Al–Al": 2.98, "Al–Ru": 2.58, "Ru–Ru": 2.98}}}, "structure_at_2.51_guests_per_nm2": {"guest's_place_among_the_atoms_between_counted_from_0": 32, "repeat_in_the_plane_A": [[2.983, 0.0, 0.0], [0.0, 13.3405, 0.0]], "lower_crystal": {"fills_the_heights_below_A": -0.252, "vectors_A": [[2.983, 0.0, 0.0], [0.0, 6.6703, 0.0], [0.0, -2.6681, 1.3341]], "atoms_A": [["Ru", 0.001, 11.801, 3.417], ["Al", 1.493, 11.134, 5.418]]}, "atoms_between_A": [["Al", 1.493, 8.467, 0.079], ["Al", 1.493, 1.797, 0.08], ["Ru", 0.001, 3.798, 0.744], ["Ru", 0.001, 10.467, 0.746], ["Al", 1.493, 5.8, 1.416], ["Al", 1.493, 12.467, 1.42], ["Ru", 0.001, 1.13, 2.081], ["Ru", 0.001, 7.804, 2.082], ["Al", 1.493, 3.144, 2.738], ["Al", 1.493, 9.805, 2.749], ["Ru", 0.001, 11.801, 3.426], ["Ru", 0.001, 5.148, 3.419], ["Al", 1.493, 0.469, 4.083], ["Al", 1.493, 7.151, 4.085], ["Ru", 0.001, 9.153, 4.757], ["Ru", 0.001, 2.483, 4.728], ["Al", 1.493, 11.128, 5.463], ["Al", 1.493, 4.48, 5.419], ["Ru", 0.001, 13.135, 6.073], ["Ru", 0.001, 6.509, 6.095], ["Al", 1.493, 1.812, 6.698], ["Al", 1.493, 8.483, 6.756], ["Ru", 0.001, 3.792, 7.425], ["Ru", 0.001, 10.415, 7.486], ["Al", 1.493, 5.753, 7.963], ["Al", 1.493, 12.451, 8.037], ["Ru", 0.001, 1.145, 8.692], ["Ru", 0.001, 7.783, 8.977], ["Al", 1.493, 3.061, 9.419], ["Al", 1.493, 9.824, 9.525], ["Ru", 0.001, 5.161, 10.066], ["Ru", 0.001, 11.836, 10.074], ["S", 1.493, 6.978, 10.534], ["Al", 1.493, 0.517, 10.528], ["Ru", 0.001, 2.269, 11.78], ["Al", 1.493, 11.157, 11.85], ["Al", 1.493, 4.287, 11.852], ["Ru", 0.001, 9.203, 11.903], ["Al", 1.493, 7.205, 12.925], ["Al", 1.493, 0.571, 13.122], ["Ru", 0.001, 5.154, 13.57], ["Ru", 0.001, 11.88, 13.61], ["Al", 1.493, 9.806, 14.147], ["Al", 1.493, 3.154, 14.265], ["Ru", 0.001, 7.872, 14.821], ["Ru", 0.001, 1.229, 14.95], ["Al", 1.493, 5.894, 15.577], ["Al", 1.493, 12.553, 15.623], ["Ru", 0.001, 10.537, 16.193], ["Ru", 0.001, 3.898, 16.242], ["Al", 1.493, 8.555, 16.852], ["Al", 1.493, 1.911, 16.944], ["Ru", 0.001, 6.578, 17.558], ["Ru", 0.001, 13.237, 17.589], ["Al", 1.493, 4.573, 18.231], ["Al", 1.493, 11.221, 18.204], ["Ru", 0.001, 9.229, 18.877], ["Ru", 0.001, 2.574, 18.923], ["Al", 1.493, 7.229, 19.563], ["Al", 1.493, 0.557, 19.579], ["Ru", 0.001, 11.887, 20.228], ["Ru", 0.001, 5.229, 20.237], ["Al", 1.493, 9.889, 20.896], ["Al", 1.493, 3.229, 20.922], ["Ru", 0.001, 1.217, 21.574], ["Ru", 0.001, 7.892, 21.565], ["Al", 1.493, 12.551, 22.232], ["Al", 1.493, 5.888, 22.235], ["Ru", 0.001, 3.886, 22.92], ["Ru", 0.001, 10.552, 22.911]], "upper_crystal": {"fills_the_heights_above_A": 23.236, "vectors_A": [[-2.983, 0.0, 0.0], [0.0, -6.6703, 0.0], [0.0, 2.6681, 1.3341]], "atoms_A": [["Ru", 2.984, 1.224, 14.898], ["Al", 1.493, 1.891, 16.899]]}}, "run_times": ["r²SCAN relaxation between two leads, in our DFT code (110 atoms): 31 s on one H200.", "r²SCAN relaxation of a bicrystal and its third vector, in our DFT code, 2 runs (204 atoms): 55 to 320 s each on 32 vCPUs (AMD EPYC, Intel Xeon).", "r²SCAN relaxation between two leads, in our DFT code, 2 runs (110 to 330 atoms): 234 to 1,624 s each on 32 vCPUs (AMD EPYC 9755, Intel Xeon).", "r²SCAN transmission in our DFT code (474 atoms): 754 s on one H100.", "PBEsol transmission in our DFT code (474 atoms): 496 s on one H100.", "LAK transmission in our DFT code (474 atoms): 2,214 s on one H100.", "r²SCAN transmission in our DFT code, 2 runs (158 atoms): 1,518 to 2,841 s each on 32 vCPUs (AMD EPYC 9755, Intel Xeon).", "PBEsol transmission in our DFT code, 2 runs (158 atoms): 1,074 to 2,292 s each on 32 vCPUs (AMD EPYC 9755).", "LAK transmission in our DFT code, 2 runs (158 atoms): 971 to 2,355 s each on 32 vCPUs (AMD EPYC, AMD EPYC 9755).", "r²SCAN relaxation of a bicrystal and its third vector, in our DFT code, 2 runs (68 atoms): 99 to 170 s each on 16 vCPUs (AMD EPYC 9755, Intel Xeon Platinum 8488C)."]}